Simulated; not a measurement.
{"material": "HfO2 with Y on 12.5% of the cation sites and compensating vacancies on 3.12% of the O sites, as a (111) film at -2% biaxial strain", "series": ["HfO2 with 2n Y on cation sites and n anion vacancies, in a cell of 32 formula units, as a (111) film at -2% strain: the number n changes", "Fluorite oxides with 4 Y on cation sites and 2 anion vacancies, in a cell of 32 formula units, as a (111) film at -2% strain: the host changes", "HfO2 with 4 X on cation sites and 2 anion vacancies, in a cell of 32 formula units, as a (111) film at -2% strain: the element X changes", "HfO2 with 4 Y on cation sites and 2 anion vacancies, in a cell of 32 formula units, as a (111) film: the strain changes"], "method": "Plane-wave PAW DFT in our DFT code, with static nuclei, in a neutral periodic cell of 32 formula units, Hf28Y4O62. Structures were searched with the learned potential PET-MAD, which also proposed the steps, and relaxed on r²SCAN+rVV10's forces at the k-point (¼, ¼, ¼). Values in r²SCAN, PBEsol and LDA are each relaxed again in that functional, on its own lattice, and HSE06's are single points on the r²SCAN+rVV10 structures. Energies, gaps and charges are taken on four k-points that include Γ, after a search for lower electronic states, which also tries spin in the main method, and in the others if the gap is narrow. A gap is between the last filled and the first empty level there, a defect's included. The smooth cutoff is centred at 570 eV, or 510 eV in HSE06. The film is a bulk cell with no surfaces, whose plane is held at this strain from the same composition's stress-free polar phase (positive is tensile). It can stretch and shear out of that plane. The polar phase's long axis is a, its polar and spacer layers alternate along b, and its polar axis is c. Space groups are those of the pure oxides. The starting state was tested for a plateau by relaxing its atoms further, towards 0.001 eV/Å, and then its cell if they moved, and any fall of over 0.5 meV per formula unit was kept. The reversed states and any minimum on a route weren't tested so. The cations are in one fixed quasi-random arrangement. Coordinations are Hoppe's effective ones, with their weighted bond lengths. The dopants' and vacancies' sites aren't searched again in the reversed state, so it can differ in energy. Uniform reversal is a climbing elastic band on which the rows of anions along c are held in step, as is the ions' net shift along a and b. The atoms are otherwise free. A barrier is its top over the starting state. That top wasn't tested for a second unstable direction, so a lower way may lie beside it. The polarisation is half the charge that a reversal moves along c, by Berry phases. Those phases, and the images' and the reversed state's energies, are at (¼, ¼, ¼). The steepest slope is the field along c at which the band's own path would run downhill throughout. Nothing is relaxed in a field, so it only estimates the intrinsic coercive field. Real films switch by nuclei and moving walls, at lower fields. The free path holds no atoms, and its barrier depends on the cell's size. It was searched with PET-MAD, on which its way between the saddles rests. The other methods have only the saddle that is highest in the main one.", "known_errors": ["The checks against measurements give mean differences, for r²SCAN+rVV10 unless another method is named. Our marks were set beforehand. A value's is in brackets, and changes between compositions or stresses have to be within 50% of their size, with 80% going the right way.", "The polarisation by the tetragonal route, against spontaneous ones inferred from Y-doped HfO2 films: 12% off on 3 values (mark 20%). This met our marks.", "That polarisation, against √3 times the remanent one of (111) HfO2 films with Ce, Y or Zr: 2.1 times as large on 5 values (mark 20%); the changes are 46% off; 2 of 2 go the right way. This missed our marks. A remanent value counts only the part of a film that is polar and switches.", "The steepest slope of a uniform reversal's energy against its polarisation, on the route where it's least, against the coercive fields along c of (111) HfO2 films with Ce, Y or Zr: 7.7 times as large on 5 values (mark 50%). This missed our marks. Films switch by nuclei and moving walls.", "Barriers have no measured values. Other dopants weren't checked, nor the effects of vacancies or strain.", "VASP's r²SCAN+rVV10 differs by 4% on 22 barriers (of 74 meV per formula unit on average).", "In undoped crystals, on 24 barriers (of 106 meV per formula unit on average), the differences from the RPA are 5% for r²SCAN+rVV10, 7% for r²SCAN, 5% for PBEsol, 9% for LDA and 12% for HSE06.", "The free path is searched twice, the second time harder, and the lower sound one is kept. ", "Our DFT code warns that the Berry phases' mesh is coarse, but 2×2×4 k-points changed 15 polarisations by 0.3% at most.", "Another quasi-random arrangement of the dopants changed 48 uniform barriers by 11% on average, and 37 meV per formula unit at most."], "doubts": ["Some of these results are doubtful; see the notes after them."], "starting_state": {"r²SCAN+rVV10": {"a_b_c_A": [5.195, 5.032, 5.093], "angles_deg": [88.2, 88.4, 88.5], "volume_per_cation_site_A3": 33.24, "by_element": {"Y": {"coordination": 6.8, "bond_A": 2.276, "bader_charge_e": 2.24}, "Hf": {"coordination": 6.6, "bond_A": 2.115, "bader_charge_e": 2.72}, "O": {"coordination": 3.4, "bond_A": 2.128, "bader_charge_e": -1.37}}, "mean_anion_shifts_from_fluorite_A": {"tetragonal_along_a": 0.295, "polar_along_c": 0.238, "antipolar_along_c": 0.233}, "mean_stress_in_the_plane_GPa": -6.3}, "gap_eV": {"r²SCAN+rVV10": 4.33, "HSE06": 5.49}}, "uniform_reversal": {"by the tetragonal structure": {"motion": "The threefold oxygens go back through their fluorite sites, and the same layers end polar.", "no_band_to_a_reversed_state": "In r²SCAN+rVV10 the reversed state relaxed to a structure nearer to the tetragonal phase. It ended 0.27 Å rms from the pure tetragonal phase, with 0 atoms over 0.7 Å from its sites, and 16% of the way to the monoclinic phase.", "r²SCAN+rVV10": {"tetragonal_minimum": "a distorted one, in which only 57% of the Hf and Zr that could have eight bonds keep them", "anions'_mean_travel_against_the_cations_A": 0.258, "effective_charge_of_an_anion_over_that_travel_e": -1.99, "images": {"charge_switched_uC_per_cm2": [0.0, 4.8, 11.7, 20.5, 32.4, 42.6, 47.8], "energy_meV_per_formula_unit": [0.0, 11.2, 35.2, 45.0, 28.4, -1.7, -15.6], "largest_force_left_eV_per_A": 0.05}}, "top": {"r²SCAN+rVV10": {"a_b_c_A": [5.172, 5.052, 5.087], "angles_deg": [88.0, 88.7, 88.6], "volume_per_cation_site_A3": 33.2, "by_element": {"Y": {"coordination": 6.9, "bond_A": 2.274, "bader_charge_e": 2.25}, "Hf": {"coordination": 6.6, "bond_A": 2.121, "bader_charge_e": 2.73}, "O": {"coordination": 3.4, "bond_A": 2.134, "bader_charge_e": -1.38}}, "mean_anion_shifts_from_fluorite_A": {"tetragonal_along_a": 0.22, "polar_along_c": 0.116, "antipolar_along_c": 0.108}, "mean_stress_in_the_plane_GPa": -5.7}, "gap_eV": {"r²SCAN+rVV10": 4.4, "HSE06": 5.55}}}, "with the layers changing roles": {"motion": "The spacer layers turn polar as the polar ones turn into spacers. Halfway is the Pbcn structure, or the tetragonal one where the antipolar shift vanishes.", "no_band_to_a_reversed_state": "In r²SCAN+rVV10 the reversed state relaxed to a structure nearer to the tetragonal phase. It ended 0.27 Å rms from the pure tetragonal phase, with 0 atoms over 0.7 Å from its sites, and 16% of the way to the monoclinic phase."}, "across the cation planes": {"motion": "The threefold oxygens go on through a plane of cations, by the Pbcm structure. That moves charge the opposite way to the other two routes.", "barrier_meV_per_formula_unit": {"r²SCAN+rVV10": 179.1, "r²SCAN": 187.6, "PBEsol": 174.2, "HSE06": 199.9}, "polarisation_uC_per_cm2": {"r²SCAN+rVV10": 74.5, "r²SCAN": 75.5, "PBEsol": 75.0}, "steepest_slope_as_a_field_there_and_back_MV_per_cm": {"r²SCAN+rVV10": [21.0, 27.6], "r²SCAN": [20.5, 27.4], "PBEsol": [19.5, 25.6]}, "reversed_state's_energy_meV_per_formula_unit": {"r²SCAN+rVV10": 24.4, "r²SCAN": 24.5, "PBEsol": 22.0}, "r²SCAN+rVV10": {"polarisation_normal_to_the_film_uC_per_cm2": 44.3, "anions'_mean_travel_against_the_cations_A": 0.797, "effective_charge_of_an_anion_over_that_travel_e": -2.0, "images": {"charge_switched_uC_per_cm2": [0.0, 7.5, 14.2, 27.8, 45.2, 68.0, 89.2, 109.4, 120.5, 128.5, 135.4, 141.5, 148.9], "energy_meV_per_formula_unit": [0.0, 17.9, 46.5, 91.1, 151.6, 179.1, 162.7, 129.0, 109.1, 76.8, 38.3, 27.7, 24.4], "largest_force_left_eV_per_A": 0.07}}, "top": {"r²SCAN+rVV10": {"a_b_c_A": [5.201, 5.005, 5.042], "angles_deg": [89.0, 88.9, 88.7], "volume_per_cation_site_A3": 32.8, "by_element": {"Y": {"coordination": 6.4, "bond_A": 2.257, "bader_charge_e": 2.23}, "Hf": {"coordination": 6.2, "bond_A": 2.106, "bader_charge_e": 2.7}, "O": {"coordination": 3.2, "bond_A": 2.111, "bader_charge_e": -1.36}}, "mean_anion_shifts_from_fluorite_A": {"tetragonal_along_a": 0.344, "polar_along_c": 0.597, "antipolar_along_c": 0.597}, "mean_stress_in_the_plane_GPa": -6.0}, "gap_eV": {"r²SCAN+rVV10": 3.77, "HSE06": 4.88}}}}, "lowest_free_path_found": {"search": "PET-MAD relaxed 2 paths, towards 1 reversed state. The one that was kept, by its r²SCAN+rVV10 top, began as the route across the cation planes, taken by single rows of oxygen. It has 12 high summits in PET-MAD, of which r²SCAN+rVV10 refined 1.", "barrier_meV_per_formula_unit": {"r²SCAN+rVV10": 54.7, "r²SCAN": 56.2, "PBEsol": 52.9, "LDA": 54.7, "HSE06": 61.0}, "r²SCAN+rVV10": {"barrier_eV_per_cell": 1.75, "barrier_over_the_lowest_uniform_one": 0.31, "rows_of_oxygen_at_the_top": {"under a fifth of the way": 4, "on their way": 2, "over four fifths of the way": 2}}, "top": {"r²SCAN+rVV10": {"a_b_c_A": [5.195, 5.003, 5.076], "angles_deg": [88.7, 88.6, 88.8], "volume_per_cation_site_A3": 32.96, "by_element": {"Y": {"coordination": 6.6, "bond_A": 2.248, "bader_charge_e": 2.24}, "Hf": {"coordination": 6.6, "bond_A": 2.114, "bader_charge_e": 2.71}, "O": {"coordination": 3.4, "bond_A": 2.123, "bader_charge_e": -1.37}}, "mean_anion_shifts_from_fluorite_A": {"tetragonal_along_a": 0.288, "polar_along_c": 0.594, "antipolar_along_c": 0.594}, "mean_stress_in_the_plane_GPa": -8.4}, "gap_eV": {"r²SCAN+rVV10": 3.83, "HSE06": 4.95}}}, "changes": {"from": "HfO2 with Y on 12.5% of the cation sites and compensating vacancies on 3.12% of the O sites, as a (111) film at 0% biaxial strain", "the barrier to uniform reversal across the cation planes, in meV per formula unit": {"r²SCAN+rVV10": -5.1, "r²SCAN": -5.1, "PBEsol": -4.9, "HSE06": -6.2, "methods_agree_on_the_sign": "yes among these, but there is no value in LDA"}, "the barrier on the lowest free path found, in meV per formula unit": {"r²SCAN+rVV10": 18.1, "r²SCAN": 19.0, "PBEsol": 19.1, "LDA": 23.2, "HSE06": 26.5, "methods_agree_on_the_sign": "yes", "note": "The two paths lead to different reversed states, by different routes, which the methods can rank differently."}, "the polarisation that reverses across the cation planes, in μC/cm²": {"r²SCAN+rVV10": 4.2, "r²SCAN": 5.0, "PBEsol": 5.0, "methods_agree_on_the_sign": "yes among these, but there is no value in LDA"}}, "r²SCAN+rVV10_structure_at_the_top_across_the_cation_planes": {"cell_A": [[10.402, 0.098, 0.072], [0.124, 10.009, 0.072], [0.124, 0.098, 10.084]], "fractional_positions": {"Y": "0.0102 0.0048 0.9833; 0.2412 0.5068 0.2079; 0.5118 0.5168 0.4777; 0.4887 0.7508 0.7382", "Hf": "0.0201 0.0059 0.4844; 0.9853 0.2389 0.2296; 0.9822 0.2407 0.7317; 0.0119 0.5077 0.9809; 0.0194 0.5100 0.4990; 0.9890 0.7330 0.2330; 0.9794 0.7436 0.7387; 0.2340 0.0109 0.2118; 0.2356 0.0155 0.7239; 0.2636 0.2389 0.9645; 0.2496 0.2350 0.4664; 0.2377 0.5116 0.7309; 0.2655 0.7486 0.9696; 0.2462 0.7280 0.4745; 0.5154 0.0133 0.9904; 0.5261 0.0318 0.4719; 0.4846 0.2478 0.2229; 0.4903 0.2338 0.7323; 0.5129 0.5155 0.9798; 0.4912 0.7440 0.2148; 0.7380 0.0095 0.2382; 0.7344 0.0176 0.7058; 0.7650 0.2257 0.9707; 0.7788 0.2543 0.4703; 0.7380 0.5157 0.2458; 0.7307 0.5123 0.7145; 0.7645 0.7306 0.9704; 0.7702 0.7431 0.4694", "O": "0.1307 0.1647 0.1012; 0.1257 0.1370 0.3479; 0.1226 0.1499 0.5999; 0.1282 0.1451 0.8443; 0.0494 0.4191 0.1906; 0.2189 0.4246 0.5266; 0.0561 0.4219 0.7150; 0.1908 0.4232 0.9744; 0.1214 0.6626 0.0943; 0.1243 0.6293 0.3555; 0.1196 0.6534 0.6076; 0.1243 0.6420 0.8503; 0.0595 0.9174 0.2154; 0.2244 0.9239 0.4855; 0.0567 0.9241 0.6977; 0.2081 0.9353 0.9903; 0.3761 0.1083 0.1028; 0.3780 0.1014 0.3507; 0.3775 0.1410 0.5950; 0.3831 0.0937 0.8526; 0.3336 0.3436 0.3178; 0.3207 0.3287 0.7781; 0.4245 0.3421 0.0443; 0.3832 0.6163 0.0970; 0.3833 0.6416 0.3535; 0.3648 0.6291 0.6044; 0.3756 0.5901 0.8557; 0.3152 0.8343 0.2061; 0.2925 0.8324 0.7635; 0.4602 0.8265 0.9691; 0.6260 0.1455 0.1069; 0.6272 0.1649 0.3557; 0.6288 0.1697 0.5930; 0.6230 0.1298 0.8516; 0.5629 0.4247 0.2604; 0.7115 0.4381 0.4819; 0.5495 0.4191 0.7004; 0.6739 0.3978 0.9602; 0.6294 0.6337 0.1021; 0.6315 0.6646 0.3495; 0.6326 0.6594 0.5970; 0.6322 0.6352 0.8542; 0.5538 0.9270 0.2659; 0.7048 0.9348 0.4690; 0.5428 0.9461 0.6622; 0.6940 0.9143 0.0160; 0.8699 0.1141 0.1123; 0.8814 0.0934 0.3566; 0.8793 0.1039 0.5983; 0.8639 0.0950 0.8440; 0.8081 0.3280 0.2601; 0.9694 0.3225 0.4656; 0.8052 0.3248 0.7071; 0.9379 0.3213 0.9528; 0.8713 0.6031 0.1028; 0.8843 0.5938 0.3568; 0.8775 0.6108 0.6030; 0.8718 0.5844 0.8463; 0.8120 0.8240 0.2452; 0.9583 0.8217 0.4647; 0.7922 0.8301 0.7326; 0.9434 0.8077 0.9408"}}, "notes_on_the_results": {"doubts": ["In LDA, the reversed state of the route across the cation planes relaxed to a structure nearer to the tetragonal phase. It ended 0.29 Å rms from the pure tetragonal phase, with 0 atoms over 0.7 Å from its sites, and 29% of the way to the polar phase."]}, "run_times": ["tighter r²SCAN+rVV10 relaxations of the phases in our DFT code, 5 runs (94 atoms): 63 to 347 s each on 8 vCPUs (AMD EPYC 9755, Intel Xeon).", "one route's r²SCAN+rVV10 relaxations and elastic bands in our DFT code, with starts and steps from PET-MAD, 3 runs (94 atoms): 494 to 2,058 s each on 8 vCPUs (AMD EPYC 9755).", "a search for paths with PET-MAD, and its r²SCAN+rVV10 saddles in our DFT code, 2 runs (94 atoms): 739 to 1,364 s each on 16 vCPUs (AMD EPYC 9755, Intel Xeon 6975P-C).", "r²SCAN+rVV10 single points in our DFT code, with a search for lower electronic states and Bader charges (94 atoms): 2,533 s on 8 vCPUs (AMD EPYC 9755).", "the phases, bands and saddle relaxed again in r²SCAN, in our DFT code, with steps from PET-MAD (94 atoms): 1,088 s on 8 vCPUs (AMD EPYC 9755).", "tighter r²SCAN relaxations of the phases in our DFT code (94 atoms): 320 s on 8 vCPUs (AMD EPYC 9755).", "r²SCAN single points in our DFT code, with a search for lower electronic states (94 atoms): 628 s on 8 vCPUs (AMD EPYC 9755).", "the phases, bands and saddle relaxed again in PBEsol, in our DFT code, with steps from PET-MAD (94 atoms): 924 s on 8 vCPUs (AMD EPYC 9755).", "tighter PBEsol relaxations of the phases in our DFT code (94 atoms): 205 s on 8 vCPUs (AMD EPYC 9755).", "PBEsol single points in our DFT code, with a search for lower electronic states (94 atoms): 135 s on 8 vCPUs (AMD EPYC 9755).", "the phases, bands and saddle relaxed again in LDA, in our DFT code, with steps from PET-MAD (94 atoms): 509 s on 8 vCPUs (AMD EPYC 9755).", "tighter LDA relaxations of the phases in our DFT code (94 atoms): 183 s on 8 vCPUs (AMD EPYC 9755).", "LDA single points in our DFT code, with a search for lower electronic states (94 atoms): 132 s on 8 vCPUs (AMD EPYC 9755).", "HSE06 single points in our DFT code, with a search for lower electronic states (94 atoms): 60 s on one H100.", "r²SCAN+rVV10 single points in our DFT code, with a search for lower electronic states and Berry phases (94 atoms): 1,389 s on 8 vCPUs (AMD EPYC 9755).", "r²SCAN single points in our DFT code, with a search for lower electronic states and Berry phases (94 atoms): 831 s on 8 vCPUs (AMD EPYC 9755).", "PBEsol single points in our DFT code, with a search for lower electronic states and Berry phases (94 atoms): 327 s on 8 vCPUs (AMD EPYC 9755)."]}